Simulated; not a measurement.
{"formula": "CsLiIrF6", "space_group": "P312", "property": "relaxed structure and formation energy", "method": {"name": "r²SCAN", "program": "Our DFT code, and our DFT code for spin–orbit coupling, in r²SCAN's locally collinear form", "known_error": "On oxides and halides in our tests, it missed measured formation enthalpies by 0.07 eV per atom and volumes by 1% on average. Its competing phases and elements may have used any of our builds. Put on one zero, their energies agreed within 0.13 meV per atom in nine of ten, but about one magnetic run in fifty ended in another state."}, "notes": ["A learned potential took the relaxation's first steps, and DFT finished it. No distortion of lower symmetry was looked for, except any that an order of spins or orbitals brings, so the crystal may be unstable against one.", "The values with spin–orbit coupling rest on a further run, with no atom moved and the spins started along c. All the others leave it out. In our tests on six compounds, our DFT code and VASP differed by 0.01 eV per atom on average in the coupling's effect on the formation energy.", "The hull is built from a list of measured and predicted phases of these elements, in the same method. Most of those were relaxed by a learned potential and then loosely by DFT, which in a few left the potential's cell as it was.", "In our tests the cohesive energies of 22 transition metals missed by 0.4 eV per atom on average, and a compound carries its elements' errors in proportion.", "The formation energy is relative to bcc Cs, bcc Li, fcc Ir and F₂ molecules.", "Our list of phases has no other structure of this formula, so none was compared.", "The magnetic orders were compared without spin–orbit coupling, which is strong on Ir, and can change which is lowest.", "r²SCAN can choose the wrong magnetic order, or give one to a crystal that really has none."], "caution": "Some of these results are doubtful; see the notes after them.", "values": {"formation_energy_eV_per_atom": -2.385, "energy_above_hull_meV_per_atom": 38, "cohesive_energy_eV_per_atom": 4.01, "band_gap_eV": 0.58, "gap_is_direct": true, "least_direct_gap_eV": 0.58, "density_g_per_cm3": 4.61, "volume_Å3_per_atom": 17.83, "magnetic_order": "ferromagnetic", "kind_of_order_is_decided_in_this_method": false, "net_moment_μB_per_formula_unit": 1.0, "formation_energy_with_spin_orbit_eV_per_atom": -2.419, "band_gap_with_spin_orbit_eV": 0.83, "dimensions_of_bonding": 3, "is_polar": false, "nearest_neighbours_Å": {"Ir–F": 1.95, "Li–F": 2.05, "Cs–F": 2.96}, "neighbours": {"Cs": "6 F at 2.96 Å", "Li": "6 F at 2.05 Å [LiF₆ octahedron, angles 78 to 95°]", "Ir": "6 F at 1.95 Å [IrF₆ octahedron, angles 83 to 93°]", "F": "1 Ir at 1.95 Å, 1 Li at 2.05 Å and 1 Cs at 2.96 Å"}, "shortest_distances_of_other_pairs_Å": {"Li–Ir": 3.05}, "lowest_mixture_of_other_formulas": [{"formula": "Cs2IrF6", "space_group": "P-3m1", "share_of_atoms": 0.5, "formation_energy_eV_per_atom": -2.447, "structure_is_from": "the Materials Project"}, {"formula": "Li2IrF6", "space_group": "P4_2/mnm", "share_of_atoms": 0.5, "formation_energy_eV_per_atom": -2.399, "structure_is_by_analogy": true}], "energy_above_that_mixture_meV_per_atom": 38}, "structure": {"cell": {"a": 5.286, "c": 6.632}, "sites": [["Cs", "1a", 0, 0, 0], ["Li", "1d", "1/3", "2/3", 0.5], ["Ir", "1f", "2/3", "1/3", 0.5], ["F", "6l", 0.3735, 0.0151, 0.6632]], "relaxed_in": "r²SCAN", "before_relaxation": {"source": "a calculated one from the Alexandria database", "space_group": "P312", "cell": {"a": 5.414, "c": 6.61}, "sites": [["Cs", "1a", 0, 0, 0], ["Li", "1d", "1/3", "2/3", 0.5], ["Ir", "1f", "2/3", "1/3", 0.5], ["F", "6l", 0.3766, 0.0185, 0.6659]]}}, "notes_on_the_results": {"notes": ["Another state ties with parallel spins, which are shown by convention.", "The lowest orders that were compared lie within 1 meV per magnetic atom of each other, so in this method the crystal would order only below about 10 K, if at all, unless other pairs of spins couple more strongly.", "Through its 6 F, Li shares edges with 3 Ir. Through its 6 F, Ir shares edges with 3 Li. That count leaves out Cs.", "The magnetic order is undecided, since the lowest states are too close to rank with confidence.", "A distortion to a lower symmetry strains the crystal by up to 1.9% and shifts atoms by up to 0.07 Å, which is averaged out in the structure that is given. Before that averaging, Ir has 6 F (2 at 1.93, 2 at 1.94 and 2 at 1.98 Å).", "The band gap is direct, at M. Both edges of the gap belong to the minority spin.", "Without a U, the gap in r²SCAN of a compound with moments on an open d shell can be several times too narrow.", "Spin–orbit coupling takes its largest spin moment from 0.52 to 0.03 μB.", "The two runs' gaps are 0.86 eV with the coupling and 0.61 eV without it, and the gap that is given adds that change to the ground state's own. The spins' common axis was held where it started, and another may be lower in energy.", "With spin–orbit coupling, Ir's spin density can point many ways within each atom, and r²SCAN has no unique form for that. The run with it takes the locally collinear form, which follows the spin's direction at each point. The gap and Ir's spin can depend strongly on that choice, and on the code. The projected form, which is our DFT code's default and takes only the spin along one axis, tends to give narrower gaps, and the multicollinear form wider ones. None is known to be the most accurate. We haven't tested this form's energies or densities of states against another code."]}, "run_times": {"relaxation_and_ground_state": ["The learned potential PET-MAD, first guess at the structure, which DFT may not use (9 atoms): 10 s on 4 vCPUs (Intel Xeon).", "Our DFT code, r²SCAN single point, 6 runs (spin-polarised): from 28 s (9 atoms, 245 k-points, light settings) to 50 s (18 atoms, 96 k-points, light settings) on 4 vCPUs (Intel Xeon), summing to 4.0 min.", "Our DFT code, r²SCAN single point (9 atoms, 648 k-points, spin-polarised): 31 s on 16 vCPUs (Intel Xeon).", "Our DFT code, r²SCAN relaxation (9 atoms, 294 k-points, spin-polarised, 4 steps): 38 s on 16 vCPUs (Intel Xeon).", "Our DFT code, r²SCAN single point, 6 runs (9 atoms, light settings): from 12 s (245 k-points) to 49 s (150 k-points, spin-polarised) on 4 vCPUs (Intel Xeon), summing to 3.4 min.", "Our DFT code, r²SCAN single point, 11 runs (spin-polarised): from 9 s (18 atoms, 64 k-points, light settings) to 62 s (36 atoms, 75 k-points) on 16 vCPUs, summing to 4.2 min.", "Our DFT code, r²SCAN relaxation, 3 runs (spin-polarised): from 63 s (9 atoms, 144 k-points, 12 steps) to 2.9 min (36 atoms, 30 k-points, 12 steps) on 16 vCPUs (Intel Xeon), summing to 5.0 min.", "Our DFT code, r²SCAN single point with band energies, 2 runs (9 atoms, 240 k-points, spin-polarised): 18 s (bands at 5 k-points) and 28 s (bands at 218 k-points) on 16 vCPUs (Intel Xeon).", "Our DFT code, r²SCAN single point with band energies (9 atoms, 72 k-points, bands at 16 k-points, spin-polarised): 39 s on 4 vCPUs (Intel Xeon).", "Our DFT code, r²SCAN+SOC single point with band energies (9 atoms, 72 k-points, bands at 16 k-points, with a search for the band edges over many further k-points): 7.0 min on 4 vCPUs (Intel Xeon).", "Together these used 4.0 vCPU-hours."]}}